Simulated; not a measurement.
{"formula": "Gd2SnS5", "space_group": "Pbam", "property": "band gap and magnetic moments under pressure", "method": {"name": "r²SCAN, from cells of slightly less and more volume with the shape and atoms relaxed, at 0 K", "program": "dft", "known_error": "In our tests of r²SCAN on nine mostly stiff crystals without moments, the gap's dE/d ln V was on average 1.0 eV from the measured one and its dE/dP 7 meV per GPa, though a soft crystal's error per GPa can be many times that, and those tests say nothing of a magnet's slopes."}, "notes": ["The slopes leave out spin–orbit coupling, which can change them.", "The remaining notes are on the crystal's structure and ground state.", "r²SCAN can choose the wrong magnetic order, or give one to a crystal that really has none."], "caution": "Some of these results are doubtful; see the notes after them.", "values": {"gap_slope_with_pressure_meV_per_GPa": 5.1, "gap_slope_with_log_volume_eV": -0.41, "least_direct_gap_slope_with_log_volume_eV": -0.78, "log_moment_slope_with_log_volume": 0.01, "hydrostatic_bulk_modulus_GPa": 80.8}, "structure": {"cell": {"a": 7.794, "b": 11.368, "c": 3.836}, "sites": [["Gd", "4g", 0.0311, 0.327, 0], ["Sn", "2b", 0, 0, 0.5], ["S", "2d", 0, 0.5, 0.5], ["S", "4g", 0.1701, 0.0939, 0], ["S", "4h", 0.1737, 0.8058, 0.5]], "relaxed_in": "r²SCAN", "starting_structure": "a measured one from the Crystallography Open Database"}, "ground_state": {"method": "r²SCAN", "program": "dft", "energy_above_hull_meV_per_atom": 2, "band_gap_eV": 0.41, "band_gap_with_spin_orbit_eV": 0.42, "magnetic_order": "antiferromagnetic"}, "notes_on_the_results": {"notes": ["With 2% less and more volume (steps of 0.02 in ln V), and the shape and atoms relaxed, in the same magnetic order, the pressure changes by +1.69 and −1.54 GPa, which is a bulk modulus of 80.8 GPa. Each 1% of volume changes a by 0.44%, b by 0.31% and c by 0.25%.", "The r²SCAN gap changes by +6 meV when squeezed and by −10 meV when stretched, so dE/d ln V is −0.41 eV and dE/dP is 5.1 meV per GPa.", "The least direct gap changes by +14 meV when squeezed and by −17 meV when stretched, so its dE/d ln V is −0.78 eV and its dE/dP is 9.6 meV per GPa.", "The integral of the spin density's size, which is 1.79 μB per atom, changes by −0.02% when squeezed and by +0.02% when stretched, so d ln m/d ln V is 0.01.", "A slope of under 1 eV in the volume is within the method's error, so even its sign is unsure.", "The remaining notes are on the crystal's structure and ground state.", "In r²SCAN, a gap as narrow as this crystal's is often half the real one, or less."]}, "run_times": {"this_property": ["r²SCAN relaxation in a fixed cell, 8 runs (16 atoms, 120 k-points, spin-polarised): from 40 s (2 steps) to 69 s (4 steps) on 16 vCPUs (AMD EPYC), summing to 7.3 min.", "r²SCAN single point with band energies, 3 runs (16 atoms, 120 k-points, bands at 40 k-points, spin-polarised): 30 to 34 s each on 16 vCPUs (AMD EPYC), summing to 96 s.", "Together these used 2.4 vCPU-hours."]}}